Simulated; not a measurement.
{"material": "monolayer PtS₂ on Fe(100)", "family": "contacts to monolayer semiconductors", "design": {"channel": "PtS2", "contact": "Fe", "face": "(100)"}, "method": "r²SCAN+rVV10 with PAW at 420 eV and 0.1 eV of Gaussian smearing relaxes one sheet on a slab at least 6.5 Å thick, from a structure that the learned potential PET-MAD has chosen and relaxed. A metal's values are the mean of two thicknesses. The free sheet's band edges are HSE06's, with spin–orbit shifts from r²SCAN in VASP.", "check_against_measurements": {"summary": "Against published spectra of 18 monolayers on clean conductors (such as those of Bruix et al.), hole barriers were 0.20 eV off (root mean square, and 0.64 at worst), and the change from one channel to another 0.13 eV off, while three monolayer transistors' electron barriers (Xing et al. and Liu et al.) were 0.16 to 0.63 eV under the calculated ones. The change from one contact to another is much less sure: in those spectra it was 0.23 eV off, no better than predicting no change (0.20), and in devices, mostly of thicker flakes that were calculated as one sheet, it was 0.34 eV off against 0.42, a gain that rests on one laboratory's series, with only 5 of 14 large calculated changes measured at half their size or more. One more measured contact gave no result, as its relaxation didn't settle. A later comparison, with one spectrum each of MoSSe, WSSe, PtTe₂, phosphorene, arsenene and PbI₂ (such as that of Sakano et al.), was worse: their hole barriers were 0.38 eV off (0.73 for phosphorene), and a change of channel 0.41 eV, against 0.73 for predicting none. Beyond those, only the dichalcogenides of Mo and W, PtSe₂, InSe and GaSe were compared. The other properties, the metallic compounds and most of the other contacts weren't.", "properties": {"electron barrier": {"bar": "missed, with an error of 0.23 eV in a change of contact in spectra, against 0.20 for predicting no change, though it met the bar in devices and, over all the spectra, for a change of channel", "least_change_taken_as_resolved": "0.45 eV"}, "hole barrier": {"bar": "missed, with an error of 0.23 eV in a change of contact in spectra, against 0.20 for predicting no change, though it met the bar in devices and, over all the spectra, for a change of channel", "least_change_taken_as_resolved": "0.45 eV"}}, "failed": {"a barrier's change between two contacts, against spectra": "an error in a change of 0.23 eV, against a bar of 0.40 and 0.20 for predicting no change, though it beat that against devices"}}, "no_result": "The electrons did not reach self-consistency.", "run_times": ["starting structure from the learned potential PET-MAD, 2 runs (174 to 195 atoms): 222 to 305 s each on 16 vCPUs (AMD EPYC).", "r²SCAN+rVV10 relaxation in our DFT code, with no result: 17,257 s on 60 vCPUs (AMD EPYC).", "r²SCAN+rVV10 relaxation in our DFT code, 3 runs (195 atoms): 7,660 to 8,087 s each on 60 vCPUs (Intel Xeon)."]}